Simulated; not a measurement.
{"formula": "MnPd5Sn3", "space_group": "P6_3/mcm", "property": "electric field gradients and quadrupole couplings", "method": {"name": "r²SCAN", "program": "our DFT code", "known_error": "In our tests on 74 crystals, none a known magnet or with a U, 83 quadrupole couplings lay typically 10% from the measured ones, but small ones can be far off, and in four salts with nearly degenerate d orbitals Fe's Mössbauer splittings were mostly 1.6 to 3 times too large."}, "notes": ["The gradients are for atoms at rest. Vzz is the tensor's principal value of largest size. A coupling is the size of eQVzz/h, for the isotope's tabulated quadrupole moment Q (Stone, IAEA, INDC(NDS)-0833, 2021). A site's number counts its element's sites in the structure's order.", "Spin–orbit coupling is left out, which can move the gradients at and beside Sn. In our tests it moved some heavy elements' by next to nothing, and Bi's in Bi₂Se₃ by over half.", "The gradients are those of the magnetic state, whose order, uneven filling of the orbitals or slight distortion can give a site a gradient or an asymmetry that the structure's symmetry forbids. Where it makes a site's atoms differ, the largest is given. An NQR line leaves out the hyperfine field of that order, which would split it.", "The remaining notes are on the crystal's structure and ground state.", "r²SCAN can give a metal moments that are too large, or that the real one lacks, and can choose the wrong order."], "caution": "Some of these results are doubtful; see the notes after them.", "structure": {"cell": {"a": 7.867, "c": 5.695}, "sites": [["Mn", "2b", 0, 0, 0], ["Pd", "4d", "1/3", "2/3", 0], ["Pd", "6g", 0.3037, 0, 0.25], ["Sn", "6g", 0.6408, 0, 0.25]], "relaxed_in": "r²SCAN", "starting_structure": "a calculated one from the Alexandria database"}, "values": {"sites": {"Mn": {"Vzz_1e21_V_per_m2": -2.27, "asymmetry": 0.0, "Vzz_axis": "along c (towards a neighbouring Mn)", "isotope": "55Mn", "quadrupole_coupling_size_MHz": 18.1, "highest_NQR_line_MHz": 5.44}, "Pd1": {"Vzz_1e21_V_per_m2": -4.86, "asymmetry": 0.0, "isotope": "105Pd", "quadrupole_coupling_size_MHz": 77.5, "highest_NQR_line_MHz": 23.3}, "Pd2": {"Vzz_1e21_V_per_m2": 3.5, "asymmetry": 0.91, "isotope": "105Pd", "quadrupole_coupling_size_MHz": 55.9, "highest_NQR_line_MHz": 15.0}, "Sn": {"Vzz_1e21_V_per_m2": 13.8, "asymmetry": 0.09}}}, "ground_state": {"method": "r²SCAN", "program": "our DFT code", "energy_above_hull_meV_per_atom": 46, "magnetic_order": "ferromagnetic"}, "notes_on_the_results": {"notes": ["By Löwdin's projections, Mn's d orbitals hold 5.53 electrons, and dxy + dx²−y² − (dxz + dyz)/2 − dz² is −0.07, with z along the axis of Vzz. These counts move charge from anions to cations, so they compare only between sites with like neighbours, and to about 0.03 electron. A positive imbalance makes Vzz more positive, but uneven p orbitals, which aren't counted, often outweigh it.", "The gradient at Pd1 and Pd2 is what is left of large parts that cancel. In our repeats of gradients over 0.3 × 10²¹ V/m² that passed our other checks, our DFT code's and VASP's sizes differed by over a quarter at 3 of 36 sites of Pd and 12 of 55 of Pt.", "At Pd1, Pd2 and Sn, a coarser mesh of k-points may change the gradient by up to a quarter, or by 0.04 × 10²¹ V/m² where it is small.", "Where the asymmetry is near 1, Vzz's sign and axis say little."]}, "run_times": {"this_property": ["Our DFT code, r²SCAN single point with electric field gradients, 2 runs (18 atoms, spin-polarised): 37 s (441 k-points) and 62 s (704 k-points) on 16 vCPUs (AMD EPYC).", "Our DFT code, r²SCAN single point (18 atoms, 432 k-points, spin-polarised): 86 s on 16 vCPUs (Intel Xeon).", "Together these used 49 vCPU-minutes."]}}